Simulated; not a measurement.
{"material": "amorphous SiO₂/largely crystalline HfO₂ with an oxide layer of 75% Ge and 25% Dy", "family": "dipole layers between amorphous silica and largely crystalline hafnia", "design": {"dopant": "Dy", "codopant": "Ge", "share": 75}, "added_cations_1e14_per_cm2": {"Dy": 1.81, "Ge": 5.44}, "method": "Learned potentials made this structure. NEP89 quenched the two films, and PET-MAD relaxed them, and then, with every mass set to 25 u, melted the middle of the stack at 5000 K, held it at 3200 K for 4.5 ps, cooled it to 1400 K in 9 ps and then to 100 K, and relaxed it. r²SCAN in our DFT code at 500 eV (PAW, Γ point, dipole correction) then relaxed it for up to 12 steps, towards 0.12 eV/Å. Atoms tagged 0 stayed where the potentials put them, and those tagged 2 moved as one body. The undoped stacks' and crystalline oxides' values were calculated beforehand in our DFT code, with the same PAW files. A threshold shift is the vacuum step of a blank, which is the same stack with a layer of HfO₂, less this stack's. The learned potential is poor for open 4f shells, so it melted Y in place of Dy, and only the DFT relaxation tells the two apart. There Dy is trivalent, with its 4f electrons held in the core, so their levels are left out of the gap.", "check_against_measurements": "This method missed its check: for six elements, differences between mean shifts were 0.32 V off, where 0.25 was allowed and predicting no change gives 0.44. That supports a large change's direction, and not its size. The other quantities are unchecked. Measured with Dy alone, in other stacks: about −0.25 V from a 1 nm cap, of which an unknown share reached the interface (Van Elshocht et al., Journal of Vacuum Science and Technology B 27, 209, 2009). No measured shift was compared for Ge.", "limits": "There is no silicon channel, gate metal or fixed charge, and the layer was put at the interface by hand. The potentials have no explicit long-range electrostatics. PET-MAD's energies favour large dipoles more than r²SCAN's do, so it probably exaggerates differences between layers. The slab's free faces can set its gap. The melt's height is fixed by an assumed volume for each oxide, which the added thickness mostly repeats.", "note": "This is one small glass. Its step scatters from glass to glass by 0.6 to 1.2 V, depending on the layer, so only the mean of many is a prediction. A state's shares are as our DFT code divides it among the atoms, and another division would give other shares.", "caution": "Some of these results are doubtful; see the notes after them.", "zero_of_the_shifts": "The blank only adds HfO₂ to HfO₂, which should shift nothing, yet its vacuum step lies 0.26 ± 0.05 V from that of the stack with no layer, for an unknown cause. So the zero of these shifts is unsure by about that much, and those from the blank were mostly more negative than the measured ones. This layer's mean shift is negative from the blank and positive from the stack with no layer, so the calculation doesn't show which way it moves a threshold.", "threshold_shift_of_all_cells_V": {"mean": -0.14, "standard_error": 0.072, "cells": 127, "mean_from_the_stack_with_no_layer": 0.128}, "r2SCAN": {"vacuum_step_hafnia_less_silica_eV": -2.608, "slab_gap_eV": 3.272, "highest_filled_state_shares": {"O": 0.96, "Si": 0.04, "Hf": 0.0, "Ge": 0.0, "Dy": 0.0}, "lowest_empty_state_shares": {"O": 0.39, "Si": 0.0, "Hf": 0.6, "Ge": 0.0, "Dy": 0.0}, "threshold_shift_V": 1.632, "largest_force_left_eV_per_angstrom": 0.1, "dopants": {"Dy": {"effective_coordination_number": 5.09, "oxygen_bond_angstrom": 2.231, "share_of_its_oxygens_on_Si": 0.3, "share_of_its_oxygens_on_Hf": 0.6}, "Ge": {"effective_coordination_number": 3.95, "oxygen_bond_angstrom": 1.754, "share_of_its_oxygens_on_Si": 0.15, "share_of_its_oxygens_on_Hf": 0.65}}, "Si_O_Si_bridges": 46, "oxygens_on_one_Si": 5, "O_O_bonds": 0}, "structure_from_the_learned_potentials": {"cell_angstrom": [10.5, 10.5, 29.0], "elements": "O O O O O O Si O Si Si Si O O O O O Si Si Si O O O O O O Si Si Si O O O Si O O O O Si O O O O Si O O O O Si Si O O Si Si O O Si O O O O O Si Si Si Si O O O Si O O O Si O O Hf O O Hf O Hf O O O Hf O Hf O O O O Hf O Hf Hf Hf Hf O O O O O O Hf O O O Hf O Hf O O O O Hf O O Hf Hf O O O Hf O O Hf O Hf O O O Hf Hf O O O Hf Hf O O O O Hf O O Ge Ge O O Ge O Dy O Ge Dy O O O O O Ge O O O Ge O O O", "tags": "10111001101101000101001001100010000101111001000010001111001111100101010121112212222122111221211121121122211112112222121221122112211122122111222111111111111111111111111", "positions_angstrom": [[7.925, 2.445, 10.001], [5.072, 6.774, 6.404], [6.032, 5.631, 9.514], [8.243, 4.308, 11.781], [0.552, 8.52, 11.907], [7.881, 7.636, 6.066], [1.552, 8.604, 6.409], [6.319, 8.232, 10.671], [4.424, 5.388, 9.623], [4.148, 9.952, 6.242], [8.664, 0.328, 12.946], [4.036, 6.668, 10.507], [2.979, 3.093, 6.311], [3.602, 2.558, 12.701], [3.766, 5.393, 8.133], [9.77, 1.144, 8.498], [4.413, 2.364, 6.542], [6.789, 9.776, 10.9], [8.202, 1.289, 8.902], [3.998, 4.094, 10.484], [1.189, 4.68, 7.893], [5.832, 3.13, 6.234], [2.175, 0.266, 12.192], [2.469, 7.542, 7.274], [9.342, 5.638, 5.345], [0.815, 7.003, 11.451], [3.832, 10.475, 11.677], [9.357, 4.074, 5.792], [6.7, 7.83, 8.258], [0.802, 9.751, 7.272], [0.988, 6.702, 9.837], [0.252, 5.694, 8.754], [4.373, 0.968, 5.694], [9.897, 6.681, 7.753], [2.63, 5.498, 5.81], [8.243, 6.616, 10.265], [3.447, 0.871, 8.696], [8.047, 1.807, 12.646], [0.65, 10.08, 9.982], [5.991, 3.097, 11.762], [10.12, 6.055, 11.98], [7.42, 2.819, 6.514], [1.883, 1.278, 8.512], [4.566, 5.02, 12.925], [0.444, 3.66, 5.704], [4.423, 2.023, 8.131], [1.805, 4.212, 6.436], [0.62, 0.262, 8.512], [7.897, 9.703, 12.084], [3.784, 10.035, 7.834], [9.432, 7.019, 6.213], [6.34, 7.835, 6.68], [5.527, 0.077, 11.442], [9.852, 4.723, 9.69], [6.813, 7.06, 9.674], [2.186, 6.627, 12.244], [8.34, 2.939, 5.106], [7.462, 1.465, 7.448], [4.335, 7.447, 13.381], [3.608, 0.754, 10.255], [4.496, 3.639, 11.979], [9.062, 5.392, 10.942], [3.574, 7.371, 11.86], [3.541, 6.37, 6.859], [8.438, 3.956, 7.19], [7.536, 10.443, 9.586], [2.795, 9.296, 5.536], [7.549, 2.865, 11.53], [5.598, 9.187, 6.116], [10.189, 0.415, 12.43], [0.24, 7.899, 5.67], [0.822, 10.097, 11.603], [7.791, 3.103, 21.876], [6.71, 6.644, 17.925], [2.502, 6.546, 19.628], [5.774, 3.416, 18.395], [7.79, 10.104, 21.876], [3.952, 1.349, 22.373], [4.61, 1.374, 16.278], [1.287, 6.598, 23.468], [7.835, 1.351, 23.833], [10.319, 6.6, 22.074], [10.318, 3.1, 22.076], [7.505, 2.999, 19.768], [2.582, 4.849, 23.844], [1.287, 3.098, 23.469], [8.98, 8.514, 20.124], [6.52, 5.022, 20.157], [8.784, 1.373, 20.13], [7.834, 4.85, 23.831], [6.542, 3.097, 23.463], [1.226, 8.115, 19.844], [9.204, 4.849, 22.36], [2.208, 3.207, 19.845], [2.042, 4.116, 16.528], [7.647, 10.135, 19.565], [0.141, 1.348, 23.889], [9.006, 9.985, 17.77], [3.573, 3.945, 15.221], [5.395, 1.348, 23.894], [0.584, 2.871, 18.738], [6.572, 9.592, 17.808], [1.288, 10.097, 23.469], [0.14, 4.85, 23.89], [2.541, 6.602, 21.887], [6.354, 1.279, 19.43], [4.637, 1.619, 18.141], [8.97, 4.877, 20.296], [5.104, 8.292, 18.48], [10.317, 10.098, 22.077], [9.413, 6.669, 18.429], [3.244, 1.405, 20.088], [5.065, 10.098, 22.081], [6.541, 6.597, 23.462], [2.582, 1.352, 23.845], [5.394, 8.347, 23.894], [2.572, 9.87, 19.725], [9.205, 1.349, 22.361], [10.385, 4.423, 16.532], [2.54, 3.103, 21.886], [7.792, 6.602, 21.876], [7.815, 6.689, 19.756], [8.523, 10.388, 14.506], [2.582, 8.351, 23.842], [3.954, 8.348, 22.371], [6.461, 8.307, 19.972], [10.297, 4.853, 18.715], [5.394, 4.848, 23.894], [7.834, 8.35, 23.83], [1.066, 10.318, 18.519], [10.361, 8.538, 18.402], [7.607, 9.495, 15.996], [0.14, 8.347, 23.891], [5.065, 3.098, 22.081], [7.596, 4.752, 15.662], [6.542, 10.097, 23.463], [9.205, 8.348, 22.36], [1.187, 4.972, 20.247], [8.506, 3.75, 18.168], [3.799, 8.227, 20.236], [5.066, 6.597, 22.079], [3.952, 4.848, 22.372], [2.54, 10.104, 21.886], [3.743, 4.668, 20.241], [5.143, 4.87, 19.11], [4.119, 5.523, 14.543], [3.526, 8.884, 11.408], [2.922, 9.015, 15.278], [8.758, 3.692, 16.38], [1.649, 5.601, 17.952], [3.255, 1.662, 14.575], [8.815, 2.021, 16.112], [2.243, 7.74, 16.287], [0.029, 1.312, 17.276], [2.968, 8.012, 17.868], [5.803, 9.1, 15.3], [4.167, 10.144, 18.534], [4.224, 10.454, 13.434], [2.589, 6.166, 15.447], [4.405, 8.977, 14.325], [8.043, 7.604, 15.764], [3.183, 3.21, 18.04], [5.337, 6.27, 15.578], [6.983, 6.301, 16.196], [1.539, 2.244, 15.956], [4.339, 6.255, 18.482], [0.576, 8.093, 16.579]]}, "structure_after_r2SCAN": {"cell_angstrom": [10.5, 10.5, 29.0], "elements": "O O O O O O Si O Si Si Si O O O O O Si Si Si O O O O O O Si Si Si O O O Si O O O O Si O O O O Si O O O O Si Si O O Si Si O O Si O O O O O Si Si Si Si O O O Si O O O Si O O Hf O O Hf O Hf O O O Hf O Hf O O O O Hf O Hf Hf Hf Hf O O O O O O Hf O O O Hf O Hf O O O O Hf O O Hf Hf O O O Hf O O Hf O Hf O O O Hf Hf O O O Hf Hf O O O O Hf O O Ge Ge O O Ge O Dy O Ge Dy O O O O O Ge O O O Ge O O O", "tags": "10111001101101000101001001100010000101111001000010001111001111100101010121112212222122111221211121121122211112112222121221122112211122122111222111111111111111111111111", "positions_angstrom": [[7.998, 2.456, 9.982], [5.072, 6.774, 6.404], [6.071, 5.596, 9.492], [8.308, 4.294, 11.806], [0.565, 8.501, 11.902], [7.881, 7.636, 6.066], [1.552, 8.604, 6.409], [6.306, 8.213, 10.653], [4.469, 5.319, 9.576], [4.148, 9.952, 6.242], [8.661, 0.283, 12.876], [4.047, 6.582, 10.463], [2.979, 3.093, 6.311], [3.777, 2.208, 12.433], [3.766, 5.393, 8.133], [9.77, 1.144, 8.498], [4.413, 2.364, 6.542], [6.807, 9.754, 10.826], [8.202, 1.289, 8.902], [4.053, 3.952, 10.32], [1.189, 4.68, 7.893], [5.832, 3.13, 6.234], [2.225, 0.183, 12.284], [2.469, 7.542, 7.274], [9.342, 5.638, 5.345], [0.828, 6.994, 11.432], [3.913, 10.456, 11.672], [9.357, 4.074, 5.792], [6.7, 7.83, 8.258], [0.802, 9.751, 7.272], [0.99, 6.709, 9.824], [0.252, 5.694, 8.754], [4.373, 0.968, 5.694], [9.897, 6.681, 7.753], [2.63, 5.498, 5.81], [8.243, 6.621, 10.295], [3.447, 0.871, 8.696], [8.111, 1.779, 12.593], [0.662, 10.134, 10.026], [6.075, 3.082, 11.669], [10.146, 6.049, 11.986], [7.42, 2.819, 6.514], [1.883, 1.278, 8.512], [4.433, 4.817, 12.714], [0.444, 3.66, 5.704], [4.423, 2.023, 8.131], [1.805, 4.212, 6.436], [0.62, 0.262, 8.512], [8.002, 9.683, 11.917], [3.784, 10.035, 7.834], [9.432, 7.019, 6.213], [6.34, 7.835, 6.68], [5.586, 0.088, 11.408], [9.855, 4.73, 9.694], [6.82, 7.04, 9.66], [2.206, 6.612, 12.198], [8.34, 2.939, 5.106], [7.462, 1.465, 7.448], [4.396, 7.288, 13.272], [3.588, 0.675, 10.244], [4.535, 3.442, 11.792], [9.081, 5.4, 10.95], [3.603, 7.329, 11.781], [3.541, 6.37, 6.859], [8.438, 3.956, 7.19], [7.512, 10.436, 9.514], [2.795, 9.296, 5.536], [7.628, 2.863, 11.502], [5.598, 9.187, 6.116], [10.243, 0.347, 12.561], [0.24, 7.899, 5.67], [0.849, 10.072, 11.639], [7.625, 2.974, 21.481], [6.629, 6.644, 17.469], [2.378, 6.419, 19.242], [5.659, 3.287, 17.983], [7.624, 9.975, 21.481], [3.786, 1.22, 21.978], [4.47, 1.214, 15.947], [1.121, 6.47, 23.073], [7.669, 1.222, 23.438], [10.153, 6.472, 21.679], [10.152, 2.971, 21.681], [7.361, 2.92, 19.378], [2.416, 4.72, 23.449], [1.121, 2.97, 23.074], [8.809, 8.397, 19.766], [6.353, 4.922, 19.73], [8.662, 1.26, 19.71], [7.668, 4.722, 23.436], [6.376, 2.969, 23.068], [1.068, 7.951, 19.476], [9.038, 4.721, 21.966], [2.062, 3.077, 19.453], [1.826, 3.895, 16.205], [7.459, 10.051, 19.235], [-0.025, 1.22, 23.494], [8.799, 9.757, 17.363], [3.282, 3.687, 14.842], [5.229, 1.219, 23.499], [0.469, 2.764, 18.291], [6.36, 9.768, 17.524], [1.122, 9.969, 23.074], [-0.026, 4.721, 23.495], [2.375, 6.473, 21.492], [6.17, 1.214, 19.221], [4.516, 1.468, 17.797], [8.8, 4.699, 19.91], [4.917, 8.236, 17.918], [10.151, 9.97, 21.682], [9.235, 6.53, 18.088], [3.078, 1.266, 19.724], [4.899, 9.97, 21.686], [6.375, 6.469, 23.067], [2.416, 1.223, 23.45], [5.228, 8.219, 23.499], [2.386, 9.725, 19.344], [9.039, 1.22, 21.966], [10.244, 4.335, 16.151], [2.374, 2.974, 21.49], [7.626, 6.474, 21.481], [7.601, 6.6, 19.349], [8.278, 10.281, 14.375], [2.416, 8.222, 23.448], [3.788, 8.22, 21.976], [6.286, 8.208, 19.483], [10.14, 4.734, 18.351], [5.228, 4.72, 23.499], [7.668, 8.221, 23.435], [0.842, 10.163, 18.181], [10.188, 8.381, 18.072], [7.385, 9.324, 15.79], [-0.026, 8.219, 23.496], [4.9, 2.97, 21.686], [7.516, 4.658, 15.217], [6.376, 9.969, 23.068], [9.039, 8.22, 21.965], [1.032, 4.824, 19.881], [8.36, 3.632, 17.755], [3.63, 8.118, 19.833], [4.9, 6.469, 21.684], [3.786, 4.72, 21.977], [2.374, 9.976, 21.492], [3.603, 4.531, 19.84], [4.977, 4.727, 18.677], [3.918, 5.272, 14.298], [3.574, 8.855, 11.378], [2.572, 8.788, 14.864], [8.635, 3.591, 15.967], [1.517, 5.448, 17.6], [3.057, 1.437, 14.283], [8.684, 1.927, 15.703], [1.98, 7.515, 15.93], [-0.194, 1.156, 16.933], [2.774, 7.867, 17.465], [5.319, 8.638, 15.644], [3.92, 10.026, 18.115], [4.366, 10.258, 13.444], [2.401, 5.948, 15.135], [4.229, 8.757, 14.282], [7.735, 7.499, 15.185], [3.08, 3.069, 17.684], [5.122, 5.823, 15.427], [6.803, 6.156, 15.762], [1.344, 2.011, 15.664], [4.234, 6.168, 18.12], [0.326, 7.86, 16.249]]}, "notes_on_the_results": {"known_limit": "Where our DFT code holds a lanthanide's 4f shell in the core, it uses pslibrary's PAW files with an added f projector. That projector was set by agreement with VASP, so a repeat in VASP isn't wholly independent. "}, "run_times": ["melt and quench of 2 cells with the learned potential PET-MAD, 64 runs (167 atoms): 2,056 to 4,812 s each on 4 vCPUs (AMD EPYC, Intel Xeon).", "r²SCAN relaxation in our DFT code, 127 runs (167 atoms): 103 to 2,742 s each on 16 vCPUs (AMD EPYC, Intel Xeon).", "HSE06 single point in our DFT code, 4 runs (167 atoms): 572 to 2,752 s each on 16 vCPUs (AMD EPYC, Intel Xeon)."]}